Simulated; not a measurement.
{"formula": "WOCl4", "space_group": "I4", "property": "the optical frequencies, with the atoms that move in each", "method": {"name": "lattice dynamics at Γ, starting from the crystal as relaxed in rev-vdW-DF2", "program": "VASP 6.6.1", "run_in": "rev-vdW-DF2", "as_run": ["VASP calculated the vibrations at Γ from displacements in rev-vdW-DF2, for the relaxed crystal."], "in_general": "The harmonic frequencies at the zone centre of the primitive cell are calculated in the ground state's own method and magnetic order, for a metal or an insulator. They leave out the longitudinal shift, anharmonicity and the rest of the zone, so they can't show that a crystal is stable. Against 15 or more crystals' measurements, r²SCAN's and HSE06's highest frequency was typically 2 or 3% off, more if soft. Our DFT code gives the force constants, or VASP the forces on displaced atoms, from which our own scripts take them. The scripts impose the crystal's symmetry and the acoustic sum rule, and find the modes."}, "notes": ["VASP calculated the vibrations at Γ from displacements in rev-vdW-DF2, for the relaxed crystal."], "values": {"lowest_optical_vibration_at_Γ_in_cm⁻¹": 79, "highest_vibration_at_Γ_without_the_longitudinal_shift_in_cm⁻¹": 773}, "structure": {"cell": {"a": 8.487, "c": 3.896}, "sites": [["W", "2a", 0, 0, 0], ["O", "2a", 0, 0, 0.4507], ["Cl", "8c", 0.0704, 0.7398, 0.9312]], "relaxed_in": "rev-vdW-DF2", "starting_structure": "a measured one from the Crystallography Open Database"}, "notes_on_the_results": {"notes": ["Optical vibrations at Γ in cm⁻¹, each with the element that has the largest share of its kinetic energy: 79 (100% Cl), 108 (100% Cl), 127 (×2, 92% Cl), 139 (×2, 86% Cl), 154 (59% Cl), 209 (100% Cl), 318 (100% Cl), 328 (×2, 55% O), 356 (×2, 60% Cl), 382 (99% Cl), 773 (94% O). In a polar crystal these are the transverse frequencies.", "Each element's frequency in cm⁻¹, if one of its atoms moved in every primitive cell, all in step, with the other atoms held, as a root mean square over sites and directions: W 194, O 508 and Cl 220. That leaves out the forces between an atom and its own copies, the nearest 3.9 Å away, so an atom that moved alone could be far faster. The root mean square of all the frequencies at Γ, with the three acoustic ones as zero, is 286 cm⁻¹."]}, "run_times": {"this_calculation": ["VASP, rev-vdW-DF2 forces in one displaced cell for Γ phonons, 12 runs (6 atoms, 160 k-points): 59 s to 2.9 min each on 16 vCPUs, summing to 25 min."]}}